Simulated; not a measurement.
{"formula": "ScCo2CP", "space_group": "Cmcm", "property": "magnetic moments under pressure", "method": {"name": "r²SCAN, from cells of slightly less and more volume with the shape and atoms relaxed, at 0 K", "program": "dft", "known_error": "In our tests of r²SCAN on three strongly magnetic metals, the net moment's fall with pressure was within 12% of the measured one in two of them, but three times too small in YFe₂, and in 29 crystals whose d ln m/d ln V was 1 or more, another meta-GGA found no magnetic order in half, and typically differed by a factor of two in the rest."}, "notes": ["The remaining notes are on the crystal's structure and ground state.", "r²SCAN puts the magnetic metals Cr, Fe and Co too low in energy beside many of their compounds, so one that has been made can seem unstable, most of all where that element is among its competing phases."], "caution": "The crystal's structure or ground state is in some doubt; see the notes after the results.", "structure": {"cell": {"a": 3.461, "b": 10.409, "c": 6.409}, "sites": [["Sc", "4c", 0, 0.4643, 0.25], ["Co", "8f", 0, 0.1651, 0.053], ["C", "4a", 0, 0, 0], ["P", "4c", 0, 0.7339, 0.25]], "relaxed_in": "r²SCAN", "starting_structure": "a calculated one, made by putting other elements into a structure from the Materials Project or the Crystallography Open Database and relaxing it with the learned potential PET-OMat"}, "values": {"log_moment_slope_with_log_volume": null, "hydrostatic_bulk_modulus_GPa": 200}, "ground_state": {"method": "r²SCAN", "program": "dft", "energy_above_hull_meV_per_atom": 50, "magnetic_order": "ferromagnetic", "kind_of_order_is_decided_in_this_method": false}, "notes_on_the_results": {"notes": ["With 2% less and more volume (steps of 0.02 in ln V), and the shape and atoms relaxed, in the same magnetic order, the pressure changes by +4.14 and −3.86 GPa, which is a bulk modulus of 200 GPa. Each 1% of volume changes a by 0.35%, b by 0.35% and c by 0.30%.", "The moments are lost when squeezed, so no slope is given. From the squeezed cell to the stretched one, the integral of the spin density's size is 0.000, 0.121 and 0.138 μB per atom.", "The remaining notes are on the crystal's structure and ground state.", "The magnetic order is undecided, since the lowest states are too close to rank with confidence. DFT often gives a metal weak moments that the real one lacks, so this one's may not be real."]}, "run_times": {"this_property": ["r²SCAN relaxation in a fixed cell, 7 runs (10 atoms, 750 k-points, spin-polarised): from 15 s (1 step) to 67 s (5 steps) on 16 vCPUs, summing to 4.1 min."]}}